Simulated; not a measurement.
{"formula": "Ca11Al14O32", "space_group": "C2", "property": "point defect", "of": {"defect": "interstitial O"}, "method": {"name": "HSE06 supercell at one k-point, with the atoms held where r²SCAN left them after a search in PBEsol, and corrected for its size", "program": "VASP 6.6.1, with our DFT code for the band gap and the permittivities, and pydefect 0.10.1 for the correction", "known_error": "This sort of defect wasn't checked systematically, but donors' levels deeper than 0.1 eV were 0.3 eV from measured ones on average, and anion vacancies' 0.5 eV."}, "notes": ["Charges from +2 to −2 were calculated, in a supercell of 57 atoms whose images lie 10.4 Å apart. There, at one mean-value k-point, away from Γ, VASP relaxed 17 defect structures with PBEsol, and then, with r²SCAN, the best at each charge that the defect held. A relaxation stops, often at its first step in the second functional, once it is predicted to gain under 4 meV more in the first or 8 meV in the second, and that gain is counted. One that runs out of steps may have up to 50 meV left. The size correction (after Kumagai and Oba) uses a static permittivity of 5.8 to 6.3 by axis.", "Each charge's spin was chosen in PBEsol, at a k-point that splits degenerate levels, so a higher one may be the true one. Only its likeliest places were calculated, so a lower one may have been missed. Only the nearest neighbours are listed, so longer bonds may be left out.", "The remaining notes are on the crystal's structure and ground state.", "The gap in r²SCAN is typically 20 to 30% too narrow, by our tests."], "caution": "Some of these results are doubtful; see the notes after them.", "structure": {"cell": {"a": 16.972, "b": 11.986, "c": 11.945, "beta": 134.74}, "sites": [["Ca", "2a", 0, 0, 0], ["Ca", "2a", 0, 0.4742, 0], ["Ca", "2b", 0, 0.7275, 0.5], ["Ca", "4c", 0.1124, 0.8637, 0.8609], ["Ca", "4c", 0.1338, 0.3558, 0.3882], ["Ca", "4c", 0.2477, 0.1111, 0.6321], ["Ca", "4c", 0.2499, 0.6098, 0.8871], ["Al", "2a", 0, 0.7359, 0], ["Al", "2b", 0, 0.9886, 0.5], ["Al", "4c", 0.017, 0.5936, 0.2498], ["Al", "4c", 0.0176, 0.1269, 0.2868], ["Al", "4c", 0.1255, 0.3592, 0.8735], ["Al", "4c", 0.2263, 0.8772, 0.2124], ["Al", "4c", 0.2325, 0.8434, 0.7496], ["Al", "4c", 0.2492, 0.6098, 0.6251], ["O", "4c", 0.0325, 0.2602, 0.7382], ["O", "4c", 0.0434, 0.4652, 0.8492], ["O", "4c", 0.0556, 0.6449, 0.1548], ["O", "4c", 0.0622, 0.0582, 0.4525], ["O", "4c", 0.0644, 0.6787, 0.748], ["O", "4c", 0.0683, 0.0458, 0.8844], ["O", "4c", 0.0948, 0.8274, 0.034], ["O", "4c", 0.1008, 0.8968, 0.6555], ["O", "4c", 0.1475, 0.5534, 0.436], ["O", "4c", 0.1497, 0.1633, 0.3613], ["O", "4c", 0.1805, 0.4235, 0.2456], ["O", "4c", 0.1918, 0.0145, 0.2232], ["O", "4c", 0.1926, 0.7106, 0.6571], ["O", "4c", 0.2148, 0.4128, 0.8607], ["O", "4c", 0.2174, 0.3052, 0.0659], ["O", "4c", 0.2189, 0.2957, 0.6302]], "relaxed_in": "r²SCAN", "starting_structure": "a calculated one from the Materials Project"}, "values": {"host_band_gap_eV": 4.9, "stable_charges": [1, 0, -1, -2], "transition_levels": [{"charges": "+1/0", "above_valence_band_eV": 0.39, "below_conduction_band_eV": 4.51}, {"charges": "0/-1", "above_valence_band_eV": 2.69, "below_conduction_band_eV": 2.21}, {"charges": "-1/-2", "above_valence_band_eV": 3.38, "below_conduction_band_eV": 1.52}]}, "ground_state": {"method": "r²SCAN", "program": "our DFT code", "energy_above_hull_meV_per_atom": 14, "magnetic_order": "none"}, "notes_on_the_results": {"notes": ["VASP then ran HSE06 on four of the defect's structures and on the perfect cell, with the atoms held. Those are the states that were stable in r²SCAN or might become so, and the hybrid hasn't tested any other charge. The valence-band top is the perfect cell's highest level, moved by r²SCAN's step from its k-point to the true top, and the gap of 4.9 eV is HSE06's by our DFT code.", "As the Fermi level rises through the gap, the defect's charge goes from +1 to 0, then −1, then −2. (+1/0) lies 0.39 eV above the valence-band top and 4.51 eV below the conduction-band bottom. (0/−1) lies 2.69 eV above the valence-band top and 2.21 eV below the conduction-band bottom. (−1/−2) lies 3.38 eV above the valence-band top and 1.52 eV below the conduction-band bottom.", "Counting from the valence-band top, the study from r²SCAN's energies, in the same gap, has (+1/0) at 0.60 eV; (0/−1) at 2.59 eV; (−1/−2) at 3.25 eV.", "At a charge of −2, it has 2 Ca at 2.18 to 2.22 Å, and 2 Ca atoms have moved 0.7 to 0.8 Å towards it. At a charge of −1, with one unpaired electron and 94% of the atoms' spin on one O, it has 2 Ca at 2.42 to 2.51 Å. At a charge of 0, it has 1 O at 1.57 Å. At a charge of +1, with one unpaired electron and 91% of the atoms' spin on two O, it has 1 O at 1.41 Å.", "At a charge of +1, HSE06 leaves a force of 1.7 eV/Å, net of any in the perfect cell, on an atom, so that state might gain up to some tenths of an eV by relaxing.", "In the study in r²SCAN, the last hole at a charge of +1 is bound hardly more deeply, if at all, than one that traps itself in the perfect crystal, which gains 1.25 eV with its self-interaction avoided. So it may belong or pass to the host, and that charge may not be stable. HSE06 often makes so wide a gap too narrow, by a few tenths of an eV or, in the widest, by over 2 eV, so levels may lie further from one edge or both than is given, and one just inside the true gap may be missed."]}, "run_times": {"this_property": ["Our DFT code, r²SCAN single point (57 atoms, 16 k-points): 16 s on 16 vCPUs (AMD EPYC).", "Our DFT code, HSE06 single point (57 atoms, 2×2×2 k-mesh): 3.5 min on 32 vCPUs (AMD EPYC).", "Our DFT code, r²SCAN single point with band energies (57 atoms, 3×3×3 k-mesh, bands at 4 k-points): 28 s on 16 vCPUs (AMD EPYC).", "Our DFT code, r²SCAN DFPT Γ-point phonons, permittivity and Born charges with their ground state (57 atoms, 16 k-points, further k-points of its own for the field's response): 6.4 min on 16 vCPUs (AMD EPYC).", "pydefect, finite-size charge corrections, 18 runs: 2 to 4 s each on 4 vCPUs, summing to 39 s.", "Its runs, timed or not, include those on the perfect crystal, and the semilocal search for the defect's structures."]}}